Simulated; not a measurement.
{"formula": "Sc8CoPt2", "space_group": "C2/m", "property": "relaxed structure and formation energy", "method": {"name": "r²SCAN", "program": "dft", "known_error": "On magnetic metals in our tests, it missed measured formation enthalpies by 0.08 eV per atom and volumes by 2% on average. Its competing phases and elements may have used any of our builds. Put on one zero, their energies agreed within 0.13 meV per atom in nine of ten, but about one magnetic run in fifty ended in another state."}, "notes": ["A learned potential took the relaxation's first steps, and DFT finished it. No distortion of lower symmetry was looked for, except any that an order of spins or orbitals brings, so the crystal may be unstable against one.", "The values with spin–orbit coupling rest on a further run, with no atom moved and the spins started along c. All the others leave it out.", "The hull is built from a list of measured and predicted phases of these elements, in the same method. Most of those were relaxed by a learned potential and then loosely by DFT, which in a few left the potential's cell as it was.", "In our tests the cohesive energies of 22 transition metals missed by 0.4 eV per atom on average, and a compound carries its elements' errors in proportion.", "The states at the Fermi level are averaged over about 0.1 eV.", "A label such as Sc1 counts that element's sites, in the structure's order.", "The formation energy is relative to hcp Sc (ferromagnetic in r²SCAN, unlike the real metal; the moments lower that metal by about 40 meV per Sc atom), ferromagnetic fcc Co (lower in r²SCAN than its usual form) and fcc Pt.", "Our list of phases has no other structure of this formula, so none was compared.", "r²SCAN puts the magnetic metals Cr, Fe and Co too low in energy beside many of their compounds, so one that has been made can seem unstable, most of all where that element is among its competing phases. In our tests, the formation energies of CoSb, Co₂P, Zr₂Co, HfCo₂, FeGe, FeSi and Cr₃Si lay about 0.1 to 0.2 eV per atom above measured ones, but those of Pt's alloys with Cr or Fe (CrPt₃, FePt, FePt₃ and Fe₃Pt) lay about as far below.", "r²SCAN can give a metal moments that are too large, or that the real one lacks, and can choose the wrong order."], "structure": {"cell": {"a": 15.87, "b": 4.69, "c": 6.348, "beta": 109.28}, "sites": [["Sc", "4i", 0.0976, 0, 0.4406], ["Sc", "4i", 0.163, 0, 0.9561], ["Sc", "4i", 0.3015, 0, 0.7081], ["Sc", "4i", 0.4726, 0, 0.2087], ["Co", "2a", 0, 0, 0], ["Pt", "4i", 0.3181, 0, 0.3064]], "relaxed_in": "r²SCAN", "before_relaxation": {"source": "a guess, made by putting other elements into another crystal's structure, and relaxing or resizing it with learned potentials", "space_group": "C2/m", "cell": {"a": 15.825, "b": 4.711, "c": 6.362, "beta": 109.68}, "sites": [["Sc", "4i", 0.0969, 0, 0.4412], ["Sc", "4i", 0.1626, 0, 0.9554], ["Sc", "4i", 0.3012, 0, 0.7077], ["Sc", "4i", 0.4732, 0, 0.2118], ["Co", "2a", 0, 0, 0], ["Pt", "4i", 0.3189, 0, 0.3077]]}}, "values": {"formation_energy_eV_per_atom": -0.62, "energy_above_hull_meV_per_atom": 5, "cohesive_energy_eV_per_atom": 5.01, "band_gap_eV": 0.0, "states_at_fermi_level_per_eV_per_atom": 0.81, "unenhanced_sommerfeld_coefficient_mJ_per_K2_per_mol_of_atoms": 1.92, "density_g_per_cm3": 6.02, "volume_Å3_per_atom": 20.27, "magnetic_order": "ferrimagnetic", "kind_of_order_is_decided_in_this_method": true, "net_moment_μB_per_formula_unit": 0.1, "formation_energy_with_spin_orbit_eV_per_atom": -0.622, "band_gap_with_spin_orbit_eV": 0.0, "states_at_fermi_level_with_spin_orbit_per_eV_per_atom": 0.8, "dimensions_of_bonding": 3, "is_polar": false, "nearest_neighbours_Å": {"Sc–Pt": 2.65, "Sc–Co": 2.69}, "neighbours": {"Sc1": "1 Co at 2.71 Å, 2 Pt at 2.91 Å and 10 Sc at 3.09 to 3.65 Å", "Sc2": "1 Co at 2.69 Å, 3 Pt (1 at 2.72 and 2 at 2.95 Å) and 9 Sc (6 at 3.09 to 3.12 and 3 at 3.52 to 3.56 Å)", "Sc3": "3 Pt (1 at 2.65 and 2 at 3.00 Å) and 10 Sc at 3.09 to 3.51 Å", "Sc4": "1 Pt at 2.72 Å, 2 Co at 2.80 Å and 10 Sc at 3.05 to 3.65 Å", "Co": "8 Sc (2 at 2.69, 2 at 2.71 and 4 at 2.80 Å) [cube]", "Pt": "9 Sc at 2.65 to 3.00 Å"}, "lowest_mixture_of_other_formulas": [{"formula": "Sc2Pt", "space_group": "Pnma", "share_of_atoms": 0.545, "formation_energy_eV_per_atom": -1.047, "structure_is_from": "the Materials Project"}, {"formula": "Sc", "share_of_atoms": 0.273}, {"formula": "ScCo", "space_group": "Pm-3m", "share_of_atoms": 0.182, "formation_energy_eV_per_atom": -0.295, "structure_is_from": "the Materials Project"}], "energy_above_that_mixture_meV_per_atom": 5}, "notes_on_the_results": {"notes": ["The relaxed crystal is itself among the listed phases, one built by analogy with a form of Sc₈CoCu₂."]}, "run_times": {"relaxation_and_ground_state": ["The learned potential PET-OMat, first guess at the structure, which DFT may not use (11 atoms): 8 s on 4 vCPUs (AMD EPYC).", "r²SCAN single point, 2 runs (11 atoms): 19 s (200 k-points, light settings) and 29 s (48 k-points, spin-polarised) on 4 vCPUs (AMD EPYC).", "r²SCAN single point, 15 runs (spin-polarised): from 13 s (11 atoms, 240 k-points, light settings) to 2.3 min (44 atoms, 60 k-points, light settings) on 16 vCPUs (AMD EPYC), summing to 9.8 min.", "r²SCAN relaxation (11 atoms, 200 k-points, spin-polarised, 5 steps): 35 s on 16 vCPUs (AMD EPYC).", "r²SCAN single point with band energies (11 atoms, 480 k-points, bands at 338 k-points, spin-polarised): 52 s on 16 vCPUs (AMD EPYC).", "r²SCAN single point with density of states (11 atoms, 100 k-points, 800-point k-mesh for the density of states, spin-polarised): 18 s on 16 vCPUs (AMD EPYC).", "r²SCAN+SOC single point with density of states (11 atoms, 100 k-points, 800-point k-mesh for the density of states): 85 s on 16 vCPUs (AMD EPYC).", "Together these used 3.5 vCPU-hours."]}}